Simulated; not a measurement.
{"formula": "Y3BiS6", "space_group": "R-3", "property": "Bader charges", "method": {"name": "r²SCAN+rVV10, with Bader's analysis of the density", "program": "our DFT code", "known_error": "In our tests on over 100 crystals, our DFT code's and VASP's mean charges of an element differed by 0.01 e in the median, and by about 0.3 e at most, in perchlorates, where our DFT code's match a calculation with all the electrons."}, "notes": ["A Bader charge is not an oxidation state: in a salt it's usually smaller, and in an alloy it also counts how the atoms share the space.", "Our own script averages the atoms' charges, and gives any maximum of the density on a bond between two like atoms of a non-metal or metalloid to those atoms.", "The values leave out spin–orbit coupling.", "The remaining notes are on the crystal's structure and ground state.", "Without spin–orbit coupling, the gap in r²SCAN+rVV10 of a compound of Pb, Bi or Po can be far wider than the real one, as it is in PbTe and Bi₂Te₃.", "With spin–orbit coupling a gap in r²SCAN+rVV10 is usually too narrow, so it needn't be nearer the real one than the gap without."], "structure": {"cell": {"a": 11.461, "c": 13.767}, "sites": [["Y", "18f", 0.0485, 0.2691, 0.2053], ["Bi", "3a", 0, 0, 0], ["Bi", "3b", 0, 0, 0.5], ["S", "18f", 0.0175, 0.2175, 0.3984], ["S", "18f", 0.0308, 0.1927, 0.8688]], "relaxed_in": "r²SCAN+rVV10", "starting_structure": "a calculated one from the Alexandria database"}, "values": {"mean_charges_e": {"Y": 2.05, "Bi": 1.44, "S": -1.27}, "mean_basin_volumes_Å3": {"Y": 15.3, "Bi": 20.9, "S": 32.3}}, "ground_state": {"method": "r²SCAN+rVV10", "program": "our DFT code", "energy_above_hull_meV_per_atom": 66, "magnetic_order": "none"}, "notes_on_the_results": {"notes": ["The remaining notes are on the crystal's structure and ground state.", "Another structure of this formula, one from Alexandria in space group P2_1/m, lies 45 meV per atom below the crystal."]}, "run_times": {"this_property": ["Our DFT code, r²SCAN+rVV10 single point with Bader charges (20 atoms, 81 k-points): 15 s on 16 vCPUs (AMD EPYC)."]}}